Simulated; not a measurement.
{"film": "amorphous In–Ga–Zn oxide (In:Ga:Zn = 1:1:4)", "defect": "one added H", "method": "Plane-wave PAW DFT in VASP 6.6.1, with the potentials In_d, Ga_d_GW, Zn, O and H, at 450 eV, in a periodic amorphous cell of about 72 metal atoms, made self-consistent at the one k-point (¼, ¼, ¼). Each run begins with a rough one in PBEsol, which in a charged cell gives a BRMIX warning, as it starts from neutral atoms. Every run is a single point at a structure that r²SCAN relaxed in our DFT code, in a cell that a learned potential had quenched. A defect's structure is a minimum from a search about one site. It needn't be the lowest there, nor its charge the stable one. The cell has one defect for about 100 O, and a uniform background cancels any charge. Its O are matched to the perfect film's by the least movement, which also names any vacant site, and a distance from the defect is from the nearest of that site and its H. r²SCAN and LAK are meta-GGAs, and HSE06 is a screened hybrid. A hyperfine coupling, as ESR or ENDOR sees it, is between the cell's one unpaired electron and a nucleus, with the atoms at rest, scalar relativity and no spin–orbit coupling. It has an isotropic (Fermi contact) part and a dipolar one, and its principal values include both. The core's polarisation is included for O, and left out for the metals. The nuclear g-factors are 5.586 for ¹H, −0.758 for ¹⁷O, 1.231 for ¹¹⁵In, 1.344 for ⁶⁹Ga and 0.350 for ⁶⁷Zn, from PySCF's table. An atom's spin is that within its own sphere, so the atoms' spins add up to less than one, and H's small sphere holds only about 37% of a neutral H atom's. The spread is the share of the atoms over which the spin lies, by the participation ratio of their spins' sizes. The pattern's standard deviation is that in field of all the ESR lines together, resolved splittings included, from the couplings of all the cell's In, Ga and H, taken as those isotopes, over all directions, at a g of 2 and in a much greater field. It isn't one line's width, and where one nucleus gives most of it, ESR may see separate lines. In, Ga and Zn count as bonded to O within 2.65, 2.35 and 2.5 Å, and to H within 2.45, 2.2 and 2.25, and H to O within 1.3.", "film's_making": "The film is modelled by 6 cubic, periodic and stoichiometric cells of 156 atoms, with no surface and no hydrogen of their own. A learned potential cooled each from a melt, at 10 K/ps from 1,900 to 700 K, at no pressure. 2 more of this film's cells were dropped for beginning to crystallise. r²SCAN relaxed the cells to zero pressure, though a cube keeps a shear stress of about 1 GPa, and aged them: it put a vacancy (neutral, and +2) or a proton at each O, or a hydride beside each metal atom, relaxed, undid that and relaxed again, and kept any form that was over 0.04 eV lower with no O–O or metal–metal bond. A wider search can still find lower ones. A sputtered or ALD film isn't made so, and its structure may differ.", "known_errors": "Such a form is almost never the stable one, and many sites have none. Of about 2,100, 99% lay over the mean of the two neighbouring charges in HSE06, and a neutral H atom by 1.7 to 3.2 eV. In eight small radicals in r²SCAN, each element's largest principal values were on average within 3% of those of PySCF with all electrons. In another, whose spin lies in a p orbital of O, r²SCAN's isotropic part there was 50% too large, and HSE06's 4%. At a Zn with spin in its d shell, the core's term that is left out can exceed the isotropic coupling. In six defects' cells in r²SCAN, four k-points moved the largest isotropic coupling by at most 3%, though in three the gap closed, so a larger cell, which wasn't tried, might not hold the electron so. LAK's and HSE06's values are at r²SCAN's structure, and would differ at their own. No second code has repeated a film.", "lab_check": "Against the largest principal values at ten nuclei, of interstitial Zn in ZnSe, H in CaF₂, muonium in MgO and the radicals ZnH, GaO and InO, HSE06's median miss was 5%, with eight within 30%, which passes our bars of 15% and three quarters. r²SCAN's was 5%, and LAK's 6%. But the only Ga and In among them, in GaO and InO, were 46 and 68% too small in HSE06, 30 and 44% in r²SCAN, and 10 and 12% in LAK. We found no measured coupling of a vacancy, or in a film.", "series": "Hyperfine couplings: added H atoms in amorphous In–Ga–Zn oxide (In:Ga:Zn = 1:1:4)", "cell": {"name": "cell 6, site 118", "atoms_with_no_defect": "In12 Ga12 Zn48 O84", "side_Å": 12.51, "film's_density_g/cm³": 5.7}, "charge": "0", "hydrogen_is": "H on metal", "about_this_form": ["This form is a minimum in r²SCAN, but not in HSE06. Relaxing it in HSE06 in our DFT code led to another structure, with a move of 2.0 Å and a formation energy about 2.1 eV lower, whose highest electron lies in the conduction band. All values here, HSE06's included, are at r²SCAN's structure."], "electrons": "one fewer than O²⁻, OH⁻, H⁻ and H₂ need, as with a neutral H atom or a hole on O", "energy_over_the_mean_of_the_two_neighbouring_charges'_forms_(at_−1,_the_one_that_was_searched_as_H⁻_on_metal)_in_HSE06_in_dft,_which_is_positive_if_this_form_is_never_the_stable_one_eV": 2.33, "spin's_spread": {"r²SCAN": 0.049, "LAK": 0.049, "HSE06": 0.038}, "atom_with_the_most_spin_in_its_sphere": {"r²SCAN": "O 145", "LAK": "O 145", "HSE06": "O 145"}, "nuclei,_which_are_any_H_and_the_atoms_with_the_most_spin_or_contact_density": [{"nucleus": "¹H of atom 156", "neighbours_(and_how_many_O_each_metal_has)": "Zn at 1.72 Å (3 O), Zn at 1.76 Å (4 O); nearest O at 2.41 and 2.44 Å", "spin_in_s,_p_and_d": {"r²SCAN": "0.163 0.001 0.000", "LAK": "0.161 0.001 0.000", "HSE06": "0.195 0.000 0.000"}, "isotropic_coupling_MHz": {"HSE06": 740}, "principal_values_MHz": {"HSE06": [737, 739, 743]}}, {"nucleus": "¹⁷O of atom 145", "neighbours_(and_how_many_O_each_metal_has)": "Ga at 1.83 Å (4 O), Zn at 1.95 Å (4 O), Zn at 2.11 Å (5 O)", "from_the_defect_Å": 2.41, "in_the_perfect_film": "Ga at 1.84 Å (4 O), Zn at 1.90 Å (4 O), Zn at 2.09 Å (4 O), Zn at 2.48 Å (5 O)", "moved_from_there_Å": 0.72, "spin_in_s,_p_and_d": {"r²SCAN": "0.005 0.180 0.000", "LAK": "0.005 0.184 0.000", "HSE06": "0.006 0.211 0.000"}, "isotropic_coupling_MHz": {"HSE06": -33}, "principal_values_MHz": {"HSE06": [7, 8, -113]}}, {"nucleus": "¹⁷O of atom 152", "neighbours_(and_how_many_O_each_metal_has)": "Ga at 1.84 Å (4 O), Zn at 1.91 Å (4 O), Zn at 1.98 Å (4 O)", "from_the_defect_Å": 2.44, "in_the_perfect_film": "Ga at 1.82 Å (4 O), Zn at 1.88 Å (4 O), Zn at 1.96 Å (4 O)", "moved_from_there_Å": 0.04, "spin_in_s,_p_and_d": {"r²SCAN": "0.004 0.097 0.000", "LAK": "0.005 0.103 0.000", "HSE06": "0.005 0.095 0.000"}, "isotropic_coupling_MHz": {"HSE06": -33.9}, "principal_values_MHz": {"HSE06": [-15.8, -16.0, -70.0]}}, {"nucleus": "⁶⁷Zn of atom 46", "neighbours": "O at 1.94, 1.94 and 1.95 Å; H at 1.72 Å; nearest metal Zn at 3.00 Å", "from_the_defect_Å": 1.72, "in_the_perfect_film": "O at 1.97, 1.98, 1.99 and 2.09 Å; nearest metal Zn at 2.89 Å", "moved_from_there_Å": 0.19, "spin_in_s,_p_and_d": {"r²SCAN": "0.003 0.027 0.047", "LAK": "0.003 0.026 0.048", "HSE06": "0.004 0.031 0.040"}, "isotropic_coupling_MHz": {"HSE06": 9.4}, "principal_values_MHz": {"HSE06": [1.9, -3.5, 29.6]}}, {"nucleus": "⁶⁷Zn of atom 28", "neighbours": "O at 1.91, 1.95, 1.97 and 2.06 Å; H at 1.76 Å; nearest metal Ga at 3.08 Å", "from_the_defect_Å": 1.76, "in_the_perfect_film": "O at 1.88, 1.90, 1.95 and 2.00 Å; nearest metal Ga at 3.10 Å", "moved_from_there_Å": 0.21, "spin_in_s,_p_and_d": {"r²SCAN": "-0.014 -0.008 0.094", "LAK": "-0.015 -0.010 0.102", "HSE06": "-0.016 -0.008 0.082"}, "isotropic_coupling_MHz": {"HSE06": -71.0}, "principal_values_MHz": {"HSE06": [-61.3, -62.6, -89.3]}}, {"nucleus": "⁶⁹Ga of atom 14", "neighbours": "O at 1.83, 1.85, 1.85 and 1.87 Å; nearest metal In at 2.86 Å", "from_the_defect_Å": 3.19, "in_the_perfect_film": "O at 1.84, 1.84, 1.86 and 1.88 Å; nearest metal In at 2.86 Å", "moved_from_there_Å": 0.2, "spin_in_s,_p_and_d": {"r²SCAN": "-0.002 -0.003 0.003", "LAK": "-0.003 -0.003 0.003", "HSE06": "-0.002 -0.003 0.003"}, "isotropic_coupling_MHz": {"HSE06": -39.4}, "principal_values_MHz": {"HSE06": [-37.2, -40.3, -40.6]}}, {"nucleus": "⁶⁷Zn of atom 53", "neighbours": "O at 1.99, 2.01, 2.11, 2.12 and 2.30 Å; nearest metal Zn at 3.00 Å", "from_the_defect_Å": 3.66, "in_the_perfect_film": "O at 1.97, 1.98, 2.07, 2.15 and 2.48 Å; nearest metal Zn at 2.89 Å", "moved_from_there_Å": 0.18, "spin_in_s,_p_and_d": {"r²SCAN": "-0.001 -0.001 0.005", "LAK": "-0.002 -0.001 0.006", "HSE06": "-0.001 -0.001 0.003"}, "isotropic_coupling_MHz": {"HSE06": -5.4}, "principal_values_MHz": {"HSE06": [-4.5, -5.6, -6.2]}}], "ESR_pattern's_standard_deviation_mT": {"whole": {"r²SCAN": 11.6, "LAK": 11.4, "HSE06": 13.5}, "without_the_nucleus_that_adds_most": {"r²SCAN": 2.7, "LAK": 3.1, "HSE06": 2.6}}, "run_times": ["r²SCAN single point with spin, and hyperfine couplings, in VASP (157 atoms): 2,805 s on 16 vCPUs (AMD EPYC).", "LAK single point with spin, and hyperfine couplings, in VASP (157 atoms): 2,666 s on 16 vCPUs (AMD EPYC).", "HSE06 single point with spin, and hyperfine couplings, in VASP (157 atoms): 3,895 s on 32 vCPUs (AMD EPYC)."]}